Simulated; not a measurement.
{"formula": "LaScZn4", "space_group": "P6/mmm", "property": "optical response and colour of a metal", "method": {"name": "r²SCAN", "program": "dft", "known_error": "In our tests on 21 metals, its reflectance near 633 nm missed the measured one by 4 percentage points in the median, but by 19 to 28 in copper, TiN and AuAl₂, and in an earlier test by 38 in VN."}, "notes": ["The spectrum is that of independent particles, without local fields or spin–orbit coupling. The free electrons' damping isn't calculated, but taken as 0.1 eV. The transitions between bands are smeared by 0.1 eV, and their lifetimes, which would smooth peaks and dips, are left out.", "A reflectance is a flat surface's at normal incidence, and the colour is that of its mirror reflection in daylight. They and ε are means over polarisations. The film is free-standing and has that mean ε, and the sunlight is AM1.5G. The sphere is far smaller than the wavelength, and a value for a range is a mean over photon energy. The dip is the lowest clear local minimum from 390 to 750 nm, and its place is only rough.", "r²SCAN misplaces the f levels of La, so the transitions from or to them are unreliable.", "The lowest plasmon is taken as the first energy at which ε₁ rises through zero with an ε₂ under 2, or under 5 if that zero is sharp. The strongest peak of energy loss can lie far higher. Over 8 eV ε₁ often grazes zero, so the plasmon can be many eV wide, and another zero could have counted. Its energy hasn't been tested against measurement."], "structure": {"cell": {"a": 4.382, "c": 7.272}, "sites": [["La", "1a", 0, 0, 0], ["Sc", "1b", 0, 0, 0.5], ["Zn", "4h", "1/3", "2/3", 0.3035]], "relaxed_in": "r²SCAN", "starting_structure": "a calculated one from the Alexandria database"}, "values": {"unscreened_plasma_energy_of_free_electrons_eV": 3.64, "least_unscreened_plasma_energy_over_polarisations_eV": 3.14, "polarisation_of_plasmon_and_onset": "across c", "lowest_plasmon_eV": 12.95, "interband_onset_eV": null, "reflectance_percent": {"450 nm": 55, "550 nm": 50, "633 nm": 50, "650 nm": 51}, "permittivity_at_633_nm": {"ε1": -4.0, "ε2": 13}, "dip_in_reflectance": {"wavelength_nm": 570, "reflectance_percent": 49}, "interband_ε2": {"0.5 eV": 54, "0.75 eV": 38, "1 eV": 29, "1.25 eV": 23, "1.5 eV": 20, "2 eV": 13, "3 eV": 7.4, "5 eV": 8.6}, "plasmonic_quality_−ε1/ε2_at_633_nm": 0.3, "colour_CIELAB": {"L*": 76, "a*": 0, "b*": -3, "C*": 3}, "sunlight_absorbed_by_an_opaque_piece_percent": 43, "daylight_through_a_10_nm_film_percent": 31, "width_of_hyperbolic_range_eV": 0.0, "absorption_of_a_small_sphere_in_water_um2_per_um3": {"400 to 700 nm": 22, "700 to 1350 nm": 7.3}, "mean_interband_ε2_from_800_to_2500_nm": 31}, "ground_state": {"method": "r²SCAN", "program": "dft", "energy_above_hull_meV_per_atom": 0, "magnetic_order": "none"}, "notes_on_the_results": {"notes": ["The free electrons' plasma energy is 3.64 eV (3.9 across c and 3.1 along c). The plasmon is given for light polarised across c, where the crystal conducts best. That polarisation's ε₁ first rises through zero at 1.85 eV, but with an ε₂ of 10 that is too damped to count as a plasmon. The lowest zero that is sharp, or has little loss, is the plasmon at 12.95 eV. By axis, the lowest plasmons are: none under 8 eV (a zero at 1.85 eV is too damped) across c and 3.98 eV (a zero at 0.49 eV is too damped) along c.", "Up to 8 eV, the mean ε₂ of the transitions between bands has local peaks of 11 at 4.6 eV and 11 at 5.7 eV. For light polarised across c, the ε₂ of the transitions between bands is already over 1 at 0.3 eV, the lowest energy that is looked at, so no onset is given. A clear window, in which it stays under 1 just above the plasmon, is looked for only where the plasmon lies under 5 eV.", "At 633 nm, by axis, ε is 2.1 + 10i across c and −16 + 20i along c. Depending on the polarisation, it reflects 39% across c and 72% along c, a contrast of 33 points.", "Between 0.5 and 5 eV, a small sphere of it in water absorbs with its most prominent peak at 3.84 eV, where its cross-section for each volume is 44 μm² per μm³ and ε is −1.8 + 5.0i for the polarisation that absorbs most. By 5 eV that cross-section has risen further, to 62. The sphere's plasmon needs ε₁ near −3.5 and a small ε₂.", "From 0.49 eV to 1.60 eV, ε₁ is negative for one polarisation and positive for another, and that is the widest of several such stretches. But to count as hyperbolic it has to be larger in size than ε₂ in both, and no such range is 0.05 eV wide. Within that stretch it comes nearest at 0.84 eV, where ε is −32 + 36i across c and 26 + 30i along c."]}, "run_times": {"this_property": ["r²SCAN single point with independent-particle optics (6 atoms, 600 k-points, 53 empty bands, k·p interpolation between the k-points): 7.9 min on 4 vCPUs (AMD EPYC)."]}}